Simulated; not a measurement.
{"formula": "ZrP", "space_group": "P6_3/mmc", "property": "dilute substitutional solute", "of": {"solute": "Si"}, "method": {"name": "r²SCAN supercell, relaxed in a fixed cell and corrected for its strain", "program": "dft", "known_error": "In pure non-magnetic metals, plain r²SCAN missed 22 measured heats of solution by 0.13 eV on average and up to 0.5, 32 changes of volume by 0.6 Å³ and up to 3.8, with transition metals' the worst, and 18 bindings with a vacancy by 0.07 eV and up to 0.2, and all three heats at saturation were 0.3 to 0.7 eV too high; no compound was checked."}, "notes": ["One atom of Si took the place of one of P or Zr in a supercell of 56 atoms that repeats every 9.8 Å, and the atoms were relaxed in the fixed cell. Each of three unlike sites was calculated.", "An element's sites are numbered in the order in which the structure lists them."], "caution": "The crystal's structure or ground state is in some doubt; see the notes after the results.", "values": {"replaces": "P", "site": ["P", "2c", "1/3", "2/3", 0.25], "heat_of_solution_from_its_element_eV": -0.72, "chemical_potential_of_the_replaced_atom_for_that_heat_from_its_element_eV": -2.41, "heat_of_solution_at_saturation_eV": 0.53, "change_of_volume_Å3_per_solute_atom": 2.9, "strongest_binding_with_a_neighbouring_vacancy_that_is_not_rare_at_that_chemical_potential_eV": 0.0, "that_vacancy_is_of": "P"}, "structure": {"cell": {"a": 3.71, "c": 12.558}, "sites": [["Zr", "4f", "1/3", "2/3", 0.616], ["P", "2a", 0, 0, 0], ["P", "2c", "1/3", "2/3", 0.25]], "relaxed_in": "r²SCAN", "starting_structure": "a calculated one from the Materials Project"}, "ground_state": {"method": "r²SCAN", "program": "dft", "energy_above_hull_meV_per_atom": 0, "magnetic_order": "none"}, "notes_on_the_results": {"notes": ["Its heat of solution on P2 is −0.72 eV, counted from Si (space group Fd-3m), so dissolving it gives off heat. That is for the growth of the host that favours the solute most, with a chemical potential, counted from the element at 0 K, of −2.41 eV for P, in equilibrium with solid Zr₃P₂ (structure by analogy). The heat would be −0.70 eV on P1 and 1.24 eV on Zr, in the growth that favours each. So those differences needn't be site preferences. The Si prefers the site of P2 to that of Zr by 4.24 eV where the host is grown poorest in P, and the site of Zr to that of P2 by 0.30 eV where it is poorest in Zr. At saturation the heat on P2 is 0.53 eV, with chemical potentials, counted from the elements at 0 K, of −0.01 eV for Si and −1.17 eV for P, in equilibrium with solid ZrSi from the Materials Project. The higher the heat at saturation, the less dissolves.", "With the Si on P2, relaxing moves the nearest atoms: 6 Zr by 0.02 Å outwards. The Si stays on the site, and as nearest neighbours has 6 Zr at 2.74 Å. By the cell's stress and the host's bulk modulus, each atom of Si would swell the crystal by 2.9 Å³, or 16% of a mean atom's volume. This state has no moments, and no run started with one on the solute.", "On P1 the Si would change the volume by +3.0 Å³, and has 6 Zr at 2.62 Å. On Zr it would change the volume by −2.6 Å³, and has 6 P at 2.44 to 2.69 Å.", "Its binding energy with a vacancy of P2 at 3.71 Å is 0.00 eV, which is too little to tell from none. There the Si, which is on P2, moves 0.02 Å towards the empty site. With other neighbours it is −0.05 eV for P1 at 3.80 Å and −0.32 eV for Zr at 2.72 Å. Each is counted from the solute and the vacancy in cells of their own, with every cell corrected for its strain. A lone vacancy takes 1.52 eV on P2, 1.76 eV on P1 and 3.19 eV on Zr, in the growth for which the heat of solution is given. A kind that takes over 0.3 eV more than the cheapest is rare, and its binding doesn't count. No binding was calculated with the Si on P1, where its heat is within 0.1 eV of the lowest.", "No site between the atoms was calculated. Each cell was relaxed again after the Si, or a lone vacancy's neighbour, had been pushed 0.3 Å off its place, so that no symmetry could hold it. That gained no more than 0.02 eV. A lower form may still have been missed. Zero-point motion and the entropy of vibrations are left out.", "The remaining notes are on the crystal's structure and ground state.", "Learned potentials relaxed some other structures of this formula and put them higher, and DFT didn't calculate them, so one may still be lower."]}, "run_times": {"this_property": ["Choice of a supercell: 2 s on 16 vCPUs (AMD EPYC).", "r²SCAN single point, 3 runs (8 atoms, 1,260 k-points): 18 to 19 s each on 4 vCPUs (AMD EPYC), summing to 55 s.", "r²SCAN single point, 18 runs: from 28 s (56 atoms, 3×3×3 k-mesh, spin-polarised) to 3.5 min (55 atoms, 180 k-points) on 16 vCPUs (AMD EPYC), summing to 24 min.", "r²SCAN relaxation in a fixed cell, 27 runs (3×3×3 k-mesh): from 16 s (56 atoms, 4 steps) to 2.4 min (55 atoms, 5 steps) on 16 vCPUs, summing to 22 min.", "Together these used 12 vCPU-hours.", "Its runs, timed or not, include those on the perfect crystal, but not any shared ones behind its elements' energies and its competing phases."]}}